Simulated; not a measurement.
{"formula": "K2NpSbSe4", "space_group": "P2/m", "property": "relaxed structure and formation energy", "method": {"name": "r²SCAN+rVV10", "program": "dft", "known_error": "On compounds of Pa to Cm in our tests, with or without rVV10, it missed over 50 measured formation enthalpies by 0.07 to 0.08 eV per atom and 147 volumes by 2.2% on average."}, "notes": ["A learned potential took the relaxation's first steps, and DFT finished it. No distortion of lower symmetry was looked for, except any that an order of spins or orbitals brings, so the crystal may be unstable against one.", "The hull is built from a list of measured and predicted phases of these elements, in the same method. Most of those were relaxed by a learned potential and then loosely by DFT, which in a few left the potential's cell as it was.", "In our tests the cohesive energies of Th to Cm missed by up to 1 eV per atom.", "A label such as K1 counts that element's sites, in the structure's order.", "The formation energy is relative to bcc K, α-Np, rhombohedral Sb and trigonal Se.", "Our list of phases has no other structure of this formula, so none was compared.", "A partly filled 5f shell has several states in r²SCAN, and a calculation can end in one that is up to 0.1 eV per atom above the lowest, with another gap and another ranking of the magnetic orders.", "The moments on neptunium are the spins alone, without the orbital moment, which opposes the spin and is usually as large or larger. The real moments on neptunium, and their order, may be quite different, or they may vanish.", "Neptunium has no stable isotope, so this crystal is radioactive.", "The calculation leaves out spin–orbit coupling, which may narrow its gap.", "r²SCAN+rVV10 can choose the wrong magnetic order, or give one to a crystal that really has none."], "caution": "Some of these results are doubtful; see the notes after them.", "structure": {"cell": {"a": 7.396, "b": 4.245, "c": 7.936, "beta": 107.95}, "sites": [["K", "1a", 0, 0, 0], ["K", "1e", 0.5, 0.5, 0], ["Np", "1f", 0, 0.5, 0.5], ["Sb", "1g", 0.5, 0, 0.5], ["Se", "2m", 0.2414, 0, 0.711], ["Se", "2n", 0.2668, 0.5, 0.2891]], "relaxed_in": "r²SCAN+rVV10", "before_relaxation": {"source": "a calculated one from the Alexandria database", "space_group": "P2/m", "cell": {"a": 7.447, "b": 4.291, "c": 8.024, "beta": 107.92}, "sites": [["K", "1a", 0, 0, 0], ["K", "1e", 0.5, 0.5, 0], ["Np", "1f", 0, 0.5, 0.5], ["Sb", "1g", 0.5, 0, 0.5], ["Se", "2m", 0.2339, 0, 0.7052], ["Se", "2n", 0.2645, 0.5, 0.2941]]}}, "values": {"formation_energy_eV_per_atom": -1.297, "energy_above_hull_meV_per_atom": 13, "cohesive_energy_eV_per_atom": 3.84, "band_gap_eV": 0.46, "gap_is_direct": false, "least_direct_gap_eV": 0.49, "density_g_per_cm3": 5.27, "volume_Å3_per_atom": 29.63, "magnetic_order": "ferromagnetic", "kind_of_order_is_decided_in_this_method": false, "net_moment_μB_per_formula_unit": 4.0, "dimensions_of_bonding": 3, "is_polar": false, "nearest_neighbours_Å": {"Sb–Se": 2.9, "Np–Se": 2.94, "K–Se": 3.27}, "neighbours": {"K1": "6 Se (4 at 3.30 and 2 at 3.31 Å) [KSe₆ octahedron, angles 80 to 100°]", "K2": "6 Se at 3.27 Å [KSe₆ octahedron, angles 80 to 100°]", "Np": "6 Se (4 at 2.94 and 2 at 2.95 Å) [NpSe₆ octahedron, angles 86 to 94°]", "Sb": "6 Se (2 at 2.90 and 4 at 2.92 Å) [SbSe₆ octahedron, angles 87 to 93°]", "Se1": "1 Sb at 2.90 Å, 2 Np at 2.94 Å and 3 K (2 at 3.27 and 1 at 3.31 Å)", "Se2": "2 Sb at 2.92 Å, 1 Np at 2.95 Å and 3 K (1 at 3.27 and 2 at 3.30 Å)"}, "lowest_mixture_of_other_formulas": [{"formula": "KNpSe2", "space_group": "R-3m", "share_of_atoms": 0.5, "formation_energy_eV_per_atom": -1.807, "structure_is_from": "Alexandria"}, {"formula": "KSbSe2", "space_group": "P-1", "share_of_atoms": 0.5, "formation_energy_eV_per_atom": -0.814, "structure_is_from": "the Materials Project"}], "energy_above_that_mixture_meV_per_atom": 13}, "notes_on_the_results": {"notes": ["Through its 6 Se, Np shares edges with 2 Np and 4 Sb. Through its 6 Se, Sb shares edges with 4 Np and 2 Sb. That count leaves out K.", "The magnetic order is undecided, since the states that were compared may fill their orbitals differently.", "The band gap is indirect, from the zone-boundary point k = (0.5, 0, −0.5) to the zone-boundary point k = (0.5, 0, 0). Both edges of the gap belong to the majority spin. The least direct gap within one spin lies at the zone-boundary point k = (0.5, 0, 0). r²SCAN puts the filled 5f levels of neptunium too high and the empty ones too low, so the real gap may be much wider than r²SCAN's. Here k is in the reciprocal axes of the conventional cell.", "Its bands and formation energy have no values with spin–orbit coupling, since the further runs for that didn't find the crystal's gap again, even without the coupling. In r²SCAN+rVV10 their gaps are 0.47 eV with it and 0.64 eV without it, on their own k-mesh."]}, "run_times": {"relaxation_and_ground_state": ["The learned potential PET-OMat, first guess at the structure, which DFT may not use (8 atoms): 8 s on 4 vCPUs (AMD EPYC).", "r²SCAN+rVV10 single point, 6 runs (8 atoms, spin-polarised): from 49 s (60 k-points, light settings) to 6.7 min (36 k-points) on 4 vCPUs (Intel Xeon), summing to 12 min.", "r²SCAN+rVV10 single point, 12 runs (spin-polarised): from 19 s (16 atoms, 24 k-points, light settings) to 10 min (16 atoms, 96 k-points) on 16 vCPUs, summing to 38 min.", "r²SCAN+rVV10 relaxation, with its SCF unconverged, 2 runs (spin-polarised): 48 s (8 atoms, 80 k-points) and 4.4 min (16 atoms, 96 k-points) on 16 vCPUs.", "r²SCAN+rVV10 relaxation, 3 runs (spin-polarised): from 2.0 min (16 atoms, 48 k-points, 4 steps) to 8.0 min (8 atoms, 80 k-points, 6 steps) on 16 vCPUs (Intel Xeon), summing to 14 min.", "r²SCAN+rVV10 relaxation, 2 runs (16 atoms, 96 k-points, spin-polarised, 4 steps): 8.1 to 8.7 min each on 32 vCPUs (Intel Xeon).", "r²SCAN+rVV10 single point with band energies, 2 runs (8 atoms, 168 k-points, spin-polarised): 5.3 min (bands at 40 k-points) and 6.2 min (bands at 171 k-points) on 16 vCPUs (Intel Xeon).", "r²SCAN+rVV10 single point with band energies (8 atoms, 54 k-points, bands at 14 k-points, spin-polarised): 11 min on 4 vCPUs (Intel Xeon).", "r²SCAN+rVV10+SOC single point with band energies, 2 runs (8 atoms, 54 k-points): 4.0 min (bands at 14 k-points) and 7.5 min (with a search for the band edges over many further k-points) on 16 vCPUs (Intel Xeon).", "Together these used 32 vCPU-hours."]}}